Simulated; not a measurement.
{"material": "Pm-3m HoHg(100) on Fm-3m Fe₃Si(100)", "family": "joints between two conductors", "design": {"substrate": "Fe3Si", "film": "HoHg", "fit": 1}, "method": "One abrupt interface between two stoichiometric slabs in vacuum, at 0 K, with the film strained to the substrate. Indices are on the axes of each space group's standard setting. Each crystal was relaxed beforehand in r²SCAN+rVV10 in VASP. The learned potential PET-MAD ranked its faces and endings, and with D3 chose the arrangement, and but for magnetic metals and some other magnets set the film's thinning and inner displacements and each slab's far face, which DFT holds as they are. r²SCAN+rVV10 in our DFT code (PAW, 480 eV, dipole correction) relaxed up to 6 Å on each side of the interface, and the same atoms of each slab alone, for up to three pairs of endings. The values are those of the pair with the highest work of separation less the cost of its two cuts, which is the potential's less what the bare slabs gain in DFT.", "check_against_measurements": {"summary": "The works were compared with published values for 30 pairs. The 6 pairs of solid elements, whose values rest on estimated surface energies, were 0.27 J/m² off (root mean square), but the 24 of a metal on a carbide, nitride or boride, mostly measured as liquid drops and then raised by 28% (the median by which the solid metals' calculated surface energies exceed their liquids' measured surface tensions), were 1.3 J/m² too high on average, and their differences hardly beat predicting none (1.15 against 1.26 J/m²). The work functions of 41 faces, nearly all of elements, were 0.31 eV off, and 0.11 eV too low on average. Works between other compounds, and the distance, are unchecked. About a fifth of the library was added after this comparison: most of its magnets, ordered alloys and semimetals, every crystal of over 24 atoms, and those with Pr, Nd or a noble gas.", "properties": {"work of separation": {"bar": "missed, with an error in a change of 1.18 J/m², against a bar of 0.45 and 1.44 for predicting no change", "least_change_taken_as_resolved": "1.45 J/m²"}, "contact potential": {"bar": "missed, with an error in a change of 0.41 eV, against a bar of 0.30 and 0.82 for predicting no change", "least_change_taken_as_resolved": "0.45 eV"}}}, "known_limit": "Where our DFT code holds a lanthanide's 4f shell in the core, it uses pslibrary's PAW files with an added f projector. That projector was set by agreement with VASP, so a repeat in VASP isn't wholly independent.", "warnings": ["r²SCAN often makes a magnetic metal's moments too large, as it may Fe₃Si's.", "The 4f electrons of Ho are held in the core, as for a trivalent atom, by pslibrary's PAW files with an added f projector that was set by agreement with VASP.", "Nothing tests how far the two crystals would react in time, or whether this interface could be grown. Other faces, endings or oxygen contents can give very different values."], "substrate": {"formula": "Fe3Si", "space_group": "Fm-3m", "lattice_lengths_A": [5.609, 5.609, 5.609], "face": "(100)", "cells_in_the_ending": 1, "outer_planes_before_relaxing": "Fe₂, FeSi at 1.4 Å, Fe₂ at 2.8 Å", "on_the_relaxed_bare_face": "each element's outermost atom lies at a depth of 0.0 Å for Fe and 1.5 Å for Si", "bare_work_function_eV": 4.25}, "film": {"formula": "HoHg", "space_group": "Pm-3m", "lattice_lengths_A": [3.66, 3.66, 3.66], "face": "(100)", "cells_in_the_ending": 1, "outer_planes_before_relaxing": "Ho, Hg at 1.8 Å", "on_the_relaxed_bare_face": "each element's outermost atom lies at a depth of 0.0 Å for Ho and 1.8 Å for Hg", "note": "The lattice lengths are the unstrained crystal's, and the bare levels the strained film's.", "bare_work_function_eV": 3.43}, "fit": "5 cells of HoHg(100) on 4 of Fe₃Si(100), with [02-1] along [011], in 62.9 Å² and 120 atoms; the film is strained by −3.1% and −3.1% in the plane and +4.2% along its normal", "values": {"work_of_separation_J_per_m2": 3.31, "shortest_distance_across_A": 2.61, "contact_potential_eV": -0.82}, "standard_errors": {}, "definitions": {"work_of_separation_J_per_m2": "The energy to part the interface into two relaxed slabs, with the film still strained.", "shortest_distance_across_A": "The shortest distance between an atom of the substrate and one of the film.", "contact_potential_eV": "The film's work function less the substrate's, on the bare faces that join."}, "search": ["the learned potential PET-MAD, with D3's dispersion, relaxed 32 placings of 4 pairs of endings, and has a work of separation of 3.41 J/m² for this one", "Fe₃Si ends, before relaxing and in one cell of its face, in Fe₂, FeSi at 1.4 Å, Fe₂ at 2.8 Å", "HoHg ends, before relaxing and in one cell of its face, in Ho, Hg at 1.8 Å", "the potential has no spin, and was given Cr in place of Fe and Y in place of Ho", "in the search, magnetic Fe₃Si kept its bulk's structure throughout"], "other_endings": ["in the same DFT with Fe₃Si ending in FeSi, Fe₂ at 1.4 Å, FeSi at 2.8 Å, which ranks 0.39 J/m² behind: contact potential −0.54 eV and work of separation 2.90 J/m², with a bare work function of 3.97 eV for Fe₃Si and Ho–Si nearest across (its joined cell's furthest atom, of Fe, moved 0.33 Å)", "in the same DFT with HoHg ending in Hg, Ho at 1.8 Å, which ranks 0.94 J/m² behind: contact potential +0.03 eV and work of separation 2.43 J/m², with a bare work function of 4.29 eV for HoHg and Hg–Fe nearest across (its joined cell's furthest atom, of Ho, moved 2.00 Å; less sure, for a rearranged joined cell)"], "bonding": "shortest distance across 2.61 Å (Ho–Fe, the film's atom first); contacts within 1.17 times their covalent radii and 0.7 Å of both atoms' shortest: Ho–Fe 30.2 per nm² at 2.61–3.28 Å, Ho–Si 1.6 per nm² at 3.45 Å", "magnetism": ["bulk Fe₃Si is ferromagnetic, with 2.1 to 2.6 µB on Fe and 6.5 µB for each formula unit, which came lowest from 10 collinear starts in VASP's r²SCAN before it was relaxed, by 89 meV for each magnetic atom; longer and non-collinear orders weren't tried, and the real crystal's may differ", "in our DFT code's spheres, which differ from VASP's, its magnetic atoms nearest the interface have 2.5 to 2.7 µB on Fe, against 3.0 µB on Fe at the bare face; inside the slab they have 2.0 to 2.7 µB on Fe", "with spins started as in the bulk, the joined cell has 136.0 µB, and its parts 140.6"], "moments_of_the_structures_atoms_bohr_magnetons": [3.01, -0.05, 2.19, 2.19, 2.61, -0.09, 2.15, 2.15, 2.66, -0.09, 2.04, 2.06, 2.63, -0.08, 2.08, 2.31, 2.7, -0.1, 2.65, 2.46, 3.01, -0.05, 2.19, 2.19, 2.61, -0.09, 2.15, 2.15, 2.66, -0.09, 2.04, 2.04, 2.64, -0.08, 2.29, 2.29, 2.69, -0.09, 2.66, 2.62, 3.01, -0.04, 2.19, 2.19, 2.62, -0.09, 2.15, 2.15, 2.66, -0.09, 2.05, 2.04, 2.66, -0.08, 2.12, 2.09, 2.7, -0.1, 2.48, 2.47, 3.01, -0.05, 2.19, 2.19, 2.61, -0.09, 2.15, 2.15, 2.66, -0.09, 2.05, 2.03, 2.63, -0.08, 2.3, 2.11, 2.7, -0.1, 2.47, 2.68, 0.0, 0.0, 0.0, 0.01, -0.0, -0.01, 0.0, -0.13, 0.0, 0.0, 0.0, 0.01, -0.0, -0.01, 0.0, -0.23, 0.0, 0.0, 0.0, 0.01, -0.0, -0.01, 0.0, -0.12, 0.0, 0.0, 0.0, 0.01, -0.01, -0.0, 0.01, -0.12, 0.0, 0.0, 0.0, 0.01, -0.0, -0.0, 0.0, -0.12], "structure": {"cell_A": [[7.932, 0.0, 0.0], [0.0, 7.932, 0.0], [0.0, 0.0, 43.2]], "symbols": "Fe Si Fe Fe Fe Si Fe Fe Fe Si Fe Fe Fe Si Fe Fe Fe Si Fe Fe Fe Si Fe Fe Fe Si Fe Fe Fe Si Fe Fe Fe Si Fe Fe Fe Si Fe Fe Fe Si Fe Fe Fe Si Fe Fe Fe Si Fe Fe Fe Si Fe Fe Fe Si Fe Fe Fe Si Fe Fe Fe Si Fe Fe Fe Si Fe Fe Fe Si Fe Fe Fe Si Fe Fe Hg Ho Hg Ho Hg Ho Hg Ho Hg Ho Hg Ho Hg Ho Hg Ho Hg Ho Hg Ho Hg Ho Hg Ho Hg Ho Hg Ho Hg Ho Hg Ho Hg Ho Hg Ho Hg Ho Hg Ho", "substrate_atoms": 80, "positions_from_the_learned_potential_A": [[1.98, 1.98, 7.4], [0.0, 0.0, 7.4], [3.97, 1.98, 8.8], [1.98, 0.0, 8.8], [0.0, 0.0, 10.21], [1.98, 1.98, 10.21], [1.98, 0.0, 11.61], [0.0, 1.98, 11.61], [1.98, 1.98, 13.01], [0.0, 0.0, 13.01], [0.0, 1.98, 14.41], [1.98, 0.0, 14.41], [0.0, 0.0, 15.82], [1.98, 1.98, 15.82], [1.98, 0.0, 17.22], [0.0, 1.98, 17.22], [1.98, 1.98, 18.62], [0.0, 0.0, 18.62], [0.0, 1.98, 20.02], [1.98, 0.0, 20.02], [1.98, 5.95, 7.4], [0.0, 3.97, 7.4], [3.97, 5.95, 8.8], [1.98, 3.97, 8.8], [0.0, 3.97, 10.21], [1.98, 5.95, 10.21], [1.98, 3.97, 11.61], [0.0, 5.95, 11.61], [1.98, 5.95, 13.01], [0.0, 3.97, 13.01], [0.0, 5.95, 14.41], [1.98, 3.97, 14.41], [0.0, 3.97, 15.82], [1.98, 5.95, 15.82], [1.98, 3.97, 17.22], [0.0, 5.95, 17.22], [1.98, 5.95, 18.62], [0.0, 3.97, 18.62], [0.0, 5.95, 20.02], [1.98, 3.97, 20.02], [5.95, 1.98, 7.4], [3.97, 0.0, 7.4], [7.93, 1.98, 8.8], [5.95, 0.0, 8.8], [3.97, 0.0, 10.21], [5.95, 1.98, 10.21], [5.95, 0.0, 11.61], [3.97, 1.98, 11.61], [5.95, 1.98, 13.01], [3.97, 0.0, 13.01], [3.97, 1.98, 14.41], [5.95, 0.0, 14.41], [3.97, 0.0, 15.82], [5.95, 1.98, 15.82], [5.95, 0.0, 17.22], [3.97, 1.98, 17.22], [5.95, 1.98, 18.62], [3.97, 0.0, 18.62], [3.97, 1.98, 20.02], [5.95, 0.0, 20.02], [5.95, 5.95, 7.4], [3.97, 3.97, 7.4], [7.93, 5.95, 8.8], [5.95, 3.97, 8.8], [3.97, 3.97, 10.21], [5.95, 5.95, 10.21], [5.95, 3.97, 11.61], [3.97, 5.95, 11.61], [5.95, 5.95, 13.01], [3.97, 3.97, 13.01], [3.97, 5.95, 14.41], [5.95, 3.97, 14.41], [3.97, 3.97, 15.82], [5.95, 5.95, 15.82], [5.95, 3.97, 17.22], [3.97, 5.95, 17.22], [5.95, 5.95, 18.62], [3.97, 3.97, 18.62], [3.97, 5.95, 20.02], [5.95, 3.97, 20.02], [5.59, 4.56, 35.8], [6.39, 6.94, 34.02], [5.6, 4.57, 32.09], [6.39, 6.94, 30.12], [5.59, 4.56, 28.22], [6.36, 6.91, 26.27], [5.5, 4.48, 24.39], [6.24, 6.62, 22.31], [7.18, 1.38, 35.8], [0.04, 3.76, 34.02], [7.18, 1.39, 32.09], [0.04, 3.77, 30.12], [7.18, 1.39, 28.22], [0.07, 3.77, 26.2], [7.21, 1.29, 24.41], [0.04, 3.86, 22.3], [2.42, 2.97, 35.8], [3.21, 5.35, 34.02], [2.43, 2.98, 32.09], [3.21, 5.35, 30.12], [2.42, 2.97, 28.22], [3.19, 5.38, 26.26], [2.55, 2.98, 24.36], [2.98, 5.34, 22.38], [4.01, 7.73, 35.8], [4.8, 2.18, 34.02], [4.01, 7.74, 32.09], [4.8, 2.18, 30.12], [4.01, 7.73, 28.22], [4.83, 2.15, 26.3], [3.98, 7.77, 24.28], [5.19, 2.11, 22.3], [0.83, 6.14, 35.8], [1.63, 0.59, 34.02], [0.84, 6.15, 32.09], [1.63, 0.59, 30.12], [0.84, 6.15, 28.22], [1.65, 0.61, 26.29], [0.78, 6.3, 24.32], [1.59, 0.88, 22.37]], "relaxed_positions_A": [[1.98, 1.98, 7.4], [0.0, 0.0, 7.4], [3.97, 1.98, 8.8], [1.98, 0.0, 8.8], [0.0, 0.0, 10.21], [1.98, 1.98, 10.21], [1.98, 0.0, 11.61], [0.0, 1.98, 11.61], [1.98, 1.98, 13.01], [0.0, 0.0, 13.01], [0.0, 1.98, 14.41], [1.98, 0.0, 14.41], [0.0, -0.0, 15.8], [1.93, 1.94, 15.79], [1.94, -0.1, 17.21], [-0.13, 2.0, 17.25], [1.78, 1.85, 18.63], [0.01, -0.02, 18.71], [-0.3, 1.86, 20.25], [2.19, -0.24, 19.97], [1.98, 5.95, 7.4], [0.0, 3.97, 7.4], [3.97, 5.95, 8.8], [1.98, 3.97, 8.8], [0.0, 3.97, 10.21], [1.98, 5.95, 10.21], [1.98, 3.97, 11.61], [0.0, 5.95, 11.61], [1.98, 5.95, 13.01], [0.0, 3.97, 13.01], [0.0, 5.95, 14.41], [1.98, 3.97, 14.41], [-0.0, 3.96, 15.81], [2.02, 5.89, 15.79], [1.96, 3.85, 17.25], [0.11, 5.93, 17.25], [2.1, 5.75, 18.63], [-0.02, 3.97, 18.81], [0.35, 6.05, 20.28], [2.06, 3.64, 20.23], [5.95, 1.98, 7.4], [3.97, 0.0, 7.4], [7.93, 1.98, 8.8], [5.95, 0.0, 8.8], [3.97, 0.0, 10.21], [5.95, 1.98, 10.21], [5.95, 0.0, 11.61], [3.97, 1.98, 11.61], [5.95, 1.98, 13.01], [3.97, 0.0, 13.01], [3.97, 1.98, 14.41], [5.95, 0.0, 14.41], [3.97, 0.0, 15.81], [5.91, 2.04, 15.79], [6.01, 0.1, 17.22], [3.87, 2.04, 17.21], [5.82, 2.19, 18.65], [3.97, 0.01, 18.36], [3.72, 1.81, 19.97], [5.76, 0.24, 19.98], [5.95, 5.95, 7.4], [3.97, 3.97, 7.4], [7.93, 5.95, 8.8], [5.95, 3.97, 8.8], [3.97, 3.97, 10.21], [5.95, 5.95, 10.21], [5.95, 3.97, 11.61], [3.97, 5.95, 11.61], [5.95, 5.95, 13.01], [3.97, 3.97, 13.01], [3.97, 5.95, 14.41], [5.95, 3.97, 14.41], [3.97, 3.97, 15.8], [6.0, 5.99, 15.79], [5.96, 4.08, 17.25], [4.07, 5.9, 17.22], [6.16, 6.07, 18.67], [3.96, 3.97, 18.7], [4.2, 6.16, 19.97], [5.8, 4.27, 20.29], [5.56, 4.69, 35.49], [6.36, 7.06, 33.71], [5.57, 4.7, 31.78], [6.36, 7.07, 29.82], [5.56, 4.69, 27.91], [6.34, 7.03, 26.08], [5.44, 4.65, 24.22], [6.28, 6.82, 22.19], [7.15, 1.51, 35.49], [0.01, 3.89, 33.71], [7.15, 1.52, 31.78], [0.01, 3.9, 29.82], [7.15, 1.52, 27.91], [0.02, 3.91, 26.0], [7.18, 1.42, 24.25], [0.01, 3.93, 22.26], [2.39, 3.1, 35.49], [3.18, 5.48, 33.71], [2.39, 3.11, 31.78], [3.18, 5.48, 29.82], [2.39, 3.1, 27.91], [3.15, 5.5, 26.08], [2.51, 3.12, 24.23], [2.95, 5.5, 22.19], [3.98, 7.86, 35.49], [4.77, 2.31, 33.71], [3.98, 7.87, 31.78], [4.77, 2.31, 29.82], [3.98, 7.86, 27.91], [4.8, 2.29, 26.1], [3.96, 7.87, 24.21], [5.05, 2.24, 22.2], [0.8, 6.27, 35.49], [1.6, 0.72, 33.71], [0.81, 6.28, 31.78], [1.6, 0.72, 29.82], [0.8, 6.28, 27.91], [1.61, 0.75, 26.1], [0.78, 6.43, 24.18], [1.62, 0.99, 22.2]], "largest_force_eV_per_A": 0.039}, "run_times": ["structure search with the learned potential PET-MAD and D3 (120 atoms): 176 s on 16 vCPUs (AMD EPYC).", "r²SCAN+rVV10 relaxation of a slab in our DFT code, 7 runs (40 to 120 atoms): 23 to 3,836 s each on 16 vCPUs (AMD EPYC, Intel Xeon).", "r²SCAN+rVV10 single point of a slab in our DFT code, 3 runs (120 atoms): 450 to 1,235 s each on 60 vCPUs (AMD EPYC, Intel Xeon).", "r²SCAN+rVV10 single point of a slab in our DFT code, 4 runs (40 to 80 atoms): 47 to 327 s each on 16 vCPUs (AMD EPYC, Intel Xeon)."]}